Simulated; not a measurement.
{"formula": "LaPd15Bi4", "space_group": "P4/mmm", "property": "plasma frequency and Fermi velocity", "method": {"name": "r²SCAN", "program": "The DFT code and BoltzTraP2 26.3.1", "known_error": "In our tests on 28 metals, its plasma frequencies missed the measured ones by 13% in the median and were mostly too high, most of all in the magnets Fe and FeSn, at 1.7 and 2.6 times the measured."}, "notes": ["BoltzTraP2 interpolated the bands from 1020 irreducible k-points. The sums over the Fermi surface are at 300 K, without spin–orbit coupling. The plasma frequency is Drude's, unscreened. All electrons are taken to have one mean free path λ, which isn't calculated. Correlations that make electrons heavier are left out."], "values": {"plasma_frequency_eV": 2.95, "rms_fermi_velocity_1e5_m_per_s": 3.27, "resistivity_times_mean_free_path_1e-16_ohm_m2": 21.3, "lowest_plasma_frequency_eV": 1.58, "highest_plasma_frequency_eV": 3.43, "resistivity_times_mean_free_path_along_best_axis_1e-16_ohm_m2": 15.9, "resistivity_times_mean_free_path_along_worst_axis_1e-16_ohm_m2": 65.6}, "structure": {"cell": {"a": 4.145, "c": 20.381}, "sites": [["La", "1a", 0, 0, 0], ["Pd", "1c", 0.5, 0.5, 0], ["Pd", "2e", 0, 0.5, 0.5], ["Pd", "2h", 0.5, 0.5, 0.2056], ["Pd", "2h", 0.5, 0.5, 0.4013], ["Pd", "4i", 0, 0.5, 0.1047], ["Pd", "4i", 0, 0.5, 0.3023], ["Bi", "2g", 0, 0, 0.2023], ["Bi", "2g", 0, 0, 0.4008]], "relaxed_in": "r²SCAN", "starting_structure": "a calculated one from the Alexandria database"}, "ground_state": {"method": "r²SCAN", "program": "dft", "energy_above_hull_meV_per_atom": 33, "magnetic_order": "none"}, "notes_on_the_results": {"notes": ["The plasma frequency is 3.43 eV in the ab plane and 1.58 along c, with a root mean square of 2.95. On their own k-mesh, these sums have 0.54 states per eV and atom at the Fermi level.", "The resistivity times λ is 15.9 × 10⁻¹⁶ Ω m² in the ab plane and 65.6 along c, with a harmonic mean of 21.3."]}, "run_times": {"this_property": ["r²SCAN single point with band energies, 10 runs (20 atoms, 128 k-points): from 29 s (bands at 40 k-points) to 3.1 min (bands at 320 k-points) on 16 vCPUs, summing to 16 min.", "BoltzTraP2, band interpolation and Boltzmann transport, 5 runs (20 atoms, 11 bands): from 3 s (40 irreducible k-points) to 10 s (1,020 irreducible k-points) on 4 vCPUs (AMD EPYC), summing to 26 s.", "Together these used 4.2 vCPU-hours."]}}